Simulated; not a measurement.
{"formula": "KZn4P3", "space_group": "R-3m", "property": "point defect", "of": {"defect": "P on Zn's site", "site": ["Zn", "6c", 0, 0, 0.4134]}, "method": {"name": "HSE06 supercell at one k-point, with the atoms held where r²SCAN left them after a search in PBEsol, and corrected for its size", "program": "VASP 6.6.1, with our DFT code for the band gap and the permittivities, and pydefect 0.10.1 for the correction"}, "notes": ["Charges from +3 to +1 were calculated, in a supercell of 56 atoms whose images lie 10.6 Å apart. There, at one mean-value k-point, away from Γ, VASP relaxed twelve defect structures with PBEsol, and then, with r²SCAN, the best at each charge that the defect held. A relaxation stops, often at its first step in the second functional, once it is predicted to gain under 4 meV more in the first or 8 meV in the second, and that gain is counted. One that runs out of steps may have up to 50 meV left. The size correction (after Kumagai and Oba) uses a static permittivity of 18 to 29 by axis. Of two sites it is on the one that is lowest at a charge of +3, by 0.16 eV in PBEsol. Its other charges were started only there, and on another site its levels may differ.", "Only the nearest neighbours are listed, so longer bonds may be left out."], "caution": "Some of these results are doubtful; see the notes after them.", "structure": {"cell": {"a": 4.015, "c": 34.23}, "sites": [["K", "3a", 0, 0, 0], ["Zn", "6c", 0, 0, 0.1964], ["Zn", "6c", 0, 0, 0.4134], ["P", "3b", 0, 0, 0.5], ["P", "6c", 0, 0, 0.265]], "relaxed_in": "r²SCAN", "starting_structure": "a measured one from the Crystallography Open Database"}, "values": {"host_band_gap_eV": 1.2, "stable_charges": null, "transition_levels": [{"charges": "+3/+1", "above_valence_band_eV": 0.18, "below_conduction_band_eV": 1.01}, {"charges": "+1/0", "above_valence_band_eV": null, "below_conduction_band_eV": null}]}, "ground_state": {"method": "r²SCAN", "program": "our DFT code", "energy_above_hull_meV_per_atom": 0, "magnetic_order": "none"}, "notes_on_the_results": {"notes": ["VASP then ran HSE06 on three of the defect's structures and on the perfect cell, with the atoms held. Those are the states that were stable in r²SCAN or might become so, and the hybrid hasn't tested any other charge. The valence-band top is the perfect cell's highest level, moved by r²SCAN's step from its k-point to the true top, and the gap of 1.2 eV is HSE06's by our DFT code.", "The study in r²SCAN has these doubts. No charge more negative than +1 was calculated. The defect may rearrange again to take more carriers, so which of those are stable isn't known. The hybrid ran only on its structures, so a level beside a charge of 0 isn't settled here either.", "As the Fermi level rises through the gap, the defect's charge seems to go from +3 to +1, then 0. (+3/+1) lies 0.18 eV above the valence-band top and 1.01 eV below the conduction-band bottom. It takes more than one electron at once (negative U), and there the charge +2 lies 0.17 eV higher. (+1/0) is shallow: no supercell had that charge, and a hydrogen-like model with a calculated band mass of 0.34 free-electron masses binds it by under 0.01 eV. No negative state was found to be stable in the gap.", "Counting from the valence-band top, the study from r²SCAN's energies, in the same gap, has (+3/+1) at 0.17 eV; (+1/0) shallow, under 0.01 eV from the conduction-band bottom by a hydrogen-like model. Not all of that study's levels are settled.", "At a charge of +3, it has 4 P at 2.19 to 2.26 Å, where Zn had 3 P at 2.35 Å, and lies 0.4 Å off the site. At a charge of +1, it has 3 P at 2.22 to 2.28 Å, where Zn had 3 P at 2.35 Å.", "No run was made at a charge of 0, so a deeper state there isn't ruled out. No run was made at a negative charge, since the search stops where PBEsol shows no level of the defect's own for more electrons, so such a state isn't ruled out. That near the valence-band top, and at so high a charge, (+3/+1) may not lie in the gap at all, given the error of the correction for the cell's size. No search was made for a distortion that traps its electron on the host's atoms, and one so light is taken to stay free.", "The remaining notes are on the crystal's structure and ground state.", "Learned potentials relaxed some other structures of this formula and put them higher, and DFT didn't calculate them, so one may still be lower.", "At its size, the gap in r²SCAN is typically 20 to 40% too narrow, by our tests, and can be under half the real one."], "on_the_method": {"known_error": "This sort of defect wasn't checked systematically, but donors' levels deeper than 0.1 eV were 0.3 eV from measured ones on average, and anion vacancies' 0.5 eV."}}, "run_times": {"this_property": ["Our DFT code, r²SCAN single point (8 atoms, 100 k-points): 7 s on 4 vCPUs (Intel Xeon).", "Our DFT code, HSE06 single point with band energies (8 atoms, 98 k-points, bands at 1 k-point): 18 s on 16 vCPUs (AMD EPYC).", "Our DFT code, r²SCAN single point with band energies (8 atoms, 98 k-points, bands at 4 k-points): 7 s on 4 vCPUs (Intel Xeon).", "Our DFT code, r²SCAN DFPT Γ-point phonons, permittivity and Born charges with their ground state (8 atoms, 169 k-points, 512-point k-mesh for the density and further k-points of its own for the field's response): 2.1 min on 16 vCPUs (Intel Xeon).", "pydefect, finite-size charge corrections, 18 runs: 2 to 3 s each on 4 vCPUs, summing to 43 s.", "Its runs, timed or not, include those on the perfect crystal, and the semilocal search for the defect's structures."]}}